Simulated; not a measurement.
{"formula": "HfW2O8", "space_group": "P2_13", "property": "point defect", "of": {"defect": "Nb on Hf's site"}, "method": {"name": "r²SCAN supercell at one k-point, searched from several starting structures in PBEsol, relaxed in VASP, given its energies by single points in our DFT code, corrected for its size, and set against HSE06's band edges", "program": "VASP 6.6.1 for the supercells' structures, with our DFT code for their energies, our DFT code for the band edges and the permittivity, and pydefect 0.10.1 for the correction", "known_error": "Twenty donors' levels were 0.15 eV from measured ones on average, but the seven deeper than 0.1 eV were 0.4 off and the worst 1.4; formation energies were 0.5 eV off for Schottky and Frenkel pairs, nearly all in halides, and a like calculation of neutral oxygen vacancies was 0.8 eV off. All those tests but the oxygen vacancies' had VASP's energies for the supercells, and not our DFT code's. The cells weren't relaxed again in our DFT code, which would usually change the energies only slightly. A capture's relaxation and emission peak are more sensitive to that."}, "notes": ["The remaining notes are on the crystal's structure and ground state.", "In a wide-gap oxide of Ti, V, Nb, Ta, Mo or W, the gap in r²SCAN is typically 0 to 15% below the measured edge of absorption, by our tests."], "caution": "Some of these results are doubtful; see the notes after them.", "values": {"host_band_gap_eV": 5.44, "stable_charges": [1, 0, -1, -2], "further_charges_may_be_stable": true, "transition_levels": [{"charges": "+1/0", "above_valence_band_eV": 3.88, "below_conduction_band_eV": 1.56}, {"charges": "0/-1", "above_valence_band_eV": 4.62, "below_conduction_band_eV": 0.82}, {"charges": "-1/-2", "above_valence_band_eV": 5.26, "below_conduction_band_eV": 0.18}], "formation_energy_with_fermi_level_at_valence_band_top_eV": {"+1": -2.87, "0": 1.01, "-1": 5.63, "-2": 10.88}, "formation_energy_with_fermi_level_in_mid_gap_eV": -0.15, "growth_for_these_energies": {"favours_the_defect": "most", "chemical_potentials_from_elements_at_0_K_eV": {"Nb": -4.41, "Hf": -6.83}, "in_equilibrium_with": ["the phases into which the crystal would decompose, in its place", "solid HfO₂ from the Materials Project", "solid WO₃ from the Materials Project", "solid W₉O₂₆ (structure by analogy)", "solid Nb₁₂WO₃₃ from the Materials Project"]}, "unpaired_electrons": {"+1": 0, "0": 1, "-1": 2, "-2": 3}, "capture_of_a_carrier": {"charge_before": 0, "captures": "hole", "zero_phonon_line_eV": 3.88, "relaxation_energy_eV": 0.63, "mean_phonon_energy_meV": 110, "huang_rhys_factor": null, "classical_barrier_to_nonradiative_capture_eV": null, "emission_peak_if_radiative_eV": 3.25, "emission_width_at_300_K_eV": 0.63}}, "structure": {"cell": {"a": 9.171}, "sites": [["Hf", "4a", 0.2515, 0.2515, 0.2515], ["W", "4a", 0.5913, 0.5913, 0.5913], ["W", "4a", 0.8509, 0.8509, 0.8509], ["O", "4a", 0.4834, 0.4834, 0.4834], ["O", "4a", 0.7418, 0.7418, 0.7418], ["O", "12b", 0.038, 0.8069, 0.8178], ["O", "12b", 0.0446, 0.3028, 0.188]], "relaxed_in": "r²SCAN", "starting_structure": "a calculated one from the Materials Project"}, "ground_state": {"method": "r²SCAN", "program": "our DFT code", "energy_above_hull_meV_per_atom": 40, "magnetic_order": "none"}, "notes_on_the_results": {"notes": ["Charges from +1 to −3 were calculated, in a supercell of 88 atoms whose images lie 13.0 Å apart. There, at one mean-value k-point, away from Γ, VASP relaxed 21 defect structures with PBEsol, and then, with r²SCAN, the best at each charge that the defect held. A relaxation stops, often at its first step in the second functional, once it is predicted to gain under 4 meV more in the first or 8 meV in the second, and that gain is counted. One that runs out of steps may have up to 50 meV left. The size correction (after Kumagai and Oba) uses a static permittivity of 10.3.", "Aligned by the mean electrostatic potential, HSE06's valence-band top lies 0.69 eV below r²SCAN's, and its conduction-band bottom 0.42 eV above r²SCAN's, whose gap is 4.33 eV with the supercell's settings. These values leave out spin–orbit coupling, which narrows the ground state's gap by 0.07 eV. Unless it is said below, a deep level stays put while those edges move, so its depth changes by that edge's shift.", "The formation energies and levels are from single points in our DFT code with r²SCAN, at the same k-point, on the structures that VASP relaxed: the perfect cell's and the defect's at charges of +1, 0, −1, −2 and −3. The elements' energies are our DFT code's too, as the chemical potentials are. The structures, the spins, the orbitals that decide which states count and the relaxation that follows a capture are VASP's. So are r²SCAN's own gap and band edges above, and the energy by which the perfect crystal traps a carrier, which therefore compares only roughly with the energies here.", "At a charge of +1, it has 6 O at 1.94 to 2.05 Å, where Hf had 6 O at 2.04 to 2.09 Å. At a charge of 0, with one unpaired electron and 66% of the atoms' spin on one Nb, it has 6 O at 2.00 to 2.08 Å, where Hf had 6 O at 2.04 to 2.09 Å. At a charge of −1, with two unpaired electrons and 59% of the atoms' spin on one Nb, it has 6 O at 2.04 to 2.09 Å, where Hf had 6 O at 2.04 to 2.09 Å. At a charge of −2, with three unpaired electrons and 49% of the atoms' spin on one Nb, it has 6 O at 2.09 Å, where Hf had 6 O at 2.04 to 2.09 Å.", "These energies put the crystal 40 meV per atom above its competing phases of other formulas, so it is taken as level with them, which narrows the chemical potentials' range or fixes them.", "At a charge of 0 the defect can capture a hole from the valence-band top, which frees 3.88 eV. The atoms then move, by 1.7 amu^½ Å in mass-weighted distance, and give 0.63 eV to phonons, so the emission peaks at 3.25 eV. Of that relaxation, 0.32 eV is the correction for the cell's size, mostly for the ions' polarisation beyond it. The motion and its forces are only those within the cell. By the forces that set off that motion, the phonons' mean energy is 110 meV. That makes the band 0.62 eV wide at half its height in the cold, and 0.63 eV at 300 K. The classical barrier to capture and the Huang–Rhys factor are too sensitive to the small forces that were left on the initial structure to be given. Any error in HSE06's gap passes into these energies. Stiff modes rule the phonons' mean energy, so a Huang–Rhys factor made from it would be a lower bound. This isn't the light of a transition within Nb's own d or f shells, which wasn't calculated. The hole is taken from its band's edge, though by this method it first traps itself in this crystal, by 1.05 eV, which would lower the zero-phonon line by as much. In our tests in GaN, this method's emission peaks were 0.15 to 0.9 eV too low.", "Where Nb has a partly filled d or f shell, its levels are less sure, since r²SCAN misplaces such a shell. At a charge of −3 a state with four unpaired electrons lay lowest in PBEsol, but had some of its charge in a band. So the one that was kept, with no unpaired electrons, may be an excited state, and that charge more stable than it seems. That near the conduction-band bottom, and at so high a charge, (−1/−2) may not lie in the gap at all, given the error of the correction for the cell's size.", "These numbers aren't settled, and are only for information. With the Fermi level at the valence-band top, the formation energy came out at 16.96 eV at a charge of −3.", "O₂ is taken as no richer than at 1000 K and 1 bar, and all else is at 0 K. With the Fermi level less than 2.87 eV above the valence-band top its energy is below zero, so it would form until it had pushed the Fermi level back.", "The level (−1/−2) lies inside r²SCAN's own conduction band, and would leave the gap if it moved with that edge to HSE06's. By this method, the last electron at a charge of −2 is bound hardly more deeply, if at all, than one that traps itself in the perfect crystal, which gains 0.66 eV with its self-interaction avoided. So it may belong or pass to the host, and that charge may not be stable. Each charge's spin was chosen at a k-point that splits degenerate levels, and in PBEsol unless another came close there, so a higher one may be the true one. Only the nearest neighbours are listed, so longer bonds may be left out. In such a compound of W, HSE06's gap may be too wide as well as too narrow, and the levels' depths err with it. The edges' error also passes into the formation energies of charged states, and of those with a shallow or localised carrier."]}, "run_times": {"this_property": ["Our DFT code, HSE06 single point with band energies (44 atoms, 2×2×2 k-mesh, bands at 1 k-point): 3.5 min on 16 vCPUs (AMD EPYC).", "Our DFT code, r²SCAN single point with band energies (44 atoms, 32 k-points, bands at 4 k-points): 16 s on 16 vCPUs (AMD EPYC).", "Our DFT code, r²SCAN DFPT Γ-point phonons, permittivity and Born charges with their ground state (44 atoms, 3×3×3 k-mesh, further k-points of its own for the field's response): 4.9 min on 16 vCPUs (AMD EPYC).", "pydefect, finite-size charge corrections, 26 runs: 2 to 3 s each on 4 vCPUs (AMD EPYC), summing to 58 s.", "Our DFT code, r²SCAN single point, 6 runs (88 atoms, 1 k-point): from 56 s (charged cell) to 5.1 min (spin-polarised, charged cell) on 4 vCPUs (Intel Xeon), summing to 14 min.", "Its runs, timed or not, include those on the perfect crystal, and any on an element, but not those behind its hull of competing phases."]}}